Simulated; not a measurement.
{"material": "amorphous SiO₂/largely crystalline HfO₂ with an oxide layer of 75% Na and 25% In", "family": "dipole layers between amorphous silica and largely crystalline hafnia", "design": {"dopant": "In", "codopant": "Na", "share": 75}, "added_cations_1e14_per_cm2": {"In": 1.81, "Na": 5.44}, "method": "Learned potentials made this structure. NEP89 quenched the two films, and PET-MAD relaxed them, and then, with every mass set to 25 u, melted the middle of the stack at 5000 K, held it at 3200 K for 4.5 ps, cooled it to 1400 K in 9 ps and then to 100 K, and relaxed it. r²SCAN at 500 eV (PAW, Γ point, dipole correction) then relaxed it for up to 12 steps, towards 0.12 eV/Å. Atoms tagged 0 stayed where the potentials put them, and those tagged 2 moved as one body. The undoped stacks' and crystalline oxides' values were calculated beforehand in the DFT code, with the same PAW files. A threshold shift is the vacuum step of a blank, which is the same stack with a layer of HfO₂, less this stack's.", "check_against_measurements": "This method missed its check: for six elements, differences between mean shifts were 0.32 V off, where 0.25 was allowed and predicting no change gives 0.44. That supports a large change's direction, and not its size. The other quantities are unchecked. No measured shift was compared for In. No measured shift was compared for Na.", "limits": "There is no silicon channel, gate metal or fixed charge, and the layer was put at the interface by hand. The potentials have no explicit long-range electrostatics. PET-MAD's energies favour large dipoles more than r²SCAN's do, so it probably exaggerates differences between layers. The slab's free faces can set its gap. The melt's height is fixed by an assumed volume for each oxide, which the added thickness mostly repeats.", "note": "This is one small glass. Its step scatters from glass to glass by 0.6 to 1.2 V, depending on the layer, so only the mean of many is a prediction. A state's shares are as the DFT code divides it among the atoms, and another division would give other shares.", "zero_of_the_shifts": "The blank only adds HfO₂ to HfO₂, which should shift nothing, yet its vacuum step lies 0.26 ± 0.05 V from that of the stack with no layer, for an unknown cause. So the zero of these shifts is unsure by about that much, and those from the blank were mostly more negative than the measured ones.", "threshold_shift_of_all_cells_V": {"mean": -1.382, "standard_error": 0.087, "cells": 126, "mean_from_the_stack_with_no_layer": -1.115}, "r2SCAN": {"vacuum_step_hafnia_less_silica_eV": -0.387, "slab_gap_eV": 4.062, "highest_filled_state_shares": {"Si": 0.03, "O": 0.95, "Hf": 0.01, "In": 0.0, "Na": 0.02}, "lowest_empty_state_shares": {"Si": 0.08, "O": 0.59, "Hf": 0.13, "In": 0.1, "Na": 0.1}, "threshold_shift_V": -1.755, "largest_force_left_eV_per_angstrom": 0.112, "dopants": {"In": {"effective_coordination_number": 5.23, "oxygen_bond_angstrom": 2.126, "share_of_its_oxygens_on_Si": 0.4, "share_of_its_oxygens_on_Hf": 0.8}, "Na": {"effective_coordination_number": 4.13, "oxygen_bond_angstrom": 2.354, "share_of_its_oxygens_on_Si": 0.61, "share_of_its_oxygens_on_Hf": 0.48}}, "Si_O_Si_bridges": 42, "oxygens_on_one_Si": 12, "O_O_bonds": 0}, "structure_from_the_learned_potentials": {"cell_angstrom": [10.5, 10.5, 28.0], "elements": "Si Si O O O Si O Si Si O O Si O O Si O O O O O O Si O O Si Si Si Si O O O Si O O O O Si O Si O O O O O Si O O O Si O O Si O Si O O Si O O O Si O Si O O O O O Si O Si O Hf O Hf O O O O O O O O O Hf Hf Hf Hf O O O O O O O Hf Hf Hf O O O O O Hf Hf O O O O Hf O Hf O O O Hf O Hf Hf O Hf O O Hf O O O O Hf Hf Hf O Hf O O O O O Hf O Hf O O O In Na O O O Na Na Na O O Na Na In O", "tags": "11010011101110000100101101000010011000100000001101111100010111110011101111111111112121212122211211222122222122221212212212121221212111212111122211111111111111", "positions_angstrom": [[1.26, 3.43, 13.759], [5.8, 7.594, 9.481], [6.332, 1.3, 5.1], [4.059, 2.067, 14.313], [5.314, 8.679, 8.307], [4.929, 1.329, 5.954], [6.144, 0.727, 12.521], [8.401, 3.566, 10.491], [0.797, 8.34, 11.668], [9.841, 3.925, 6.827], [10.12, 0.469, 9.459], [0.333, 7.734, 14.513], [9.736, 2.67, 10.88], [1.359, 10.039, 5.347], [8.41, 9.022, 7.294], [3.289, 8.158, 5.527], [5.456, 6.79, 6.323], [1.577, 1.827, 13.618], [3.045, 9.826, 7.54], [9.927, 9.384, 6.865], [4.55, 6.649, 9.899], [8.284, 3.799, 7.289], [3.404, 0.495, 12.296], [0.545, 8.745, 13.202], [10.483, 0.13, 5.992], [2.284, 5.646, 11.899], [7.74, 1.018, 5.874], [6.879, 6.454, 7.018], [4.402, 2.863, 6.034], [0.426, 1.409, 6.862], [1.744, 1.373, 10.569], [3.821, 6.833, 6.306], [3.861, 0.31, 5.263], [8.43, 4.921, 11.353], [10.205, 3.622, 13.997], [8.003, 7.577, 6.689], [0.567, 2.962, 7.253], [3.082, 6.84, 7.784], [0.305, 1.846, 9.995], [7.867, 2.301, 6.861], [8.279, 9.181, 8.886], [9.19, 0.723, 5.121], [6.716, 6.516, 8.637], [3.444, 5.372, 5.68], [4.472, 10.071, 8.313], [1.948, 3.514, 6.679], [8.374, 1.836, 13.365], [3.998, 0.08, 9.814], [2.856, 9.693, 5.909], [0.042, 6.251, 14.049], [7.223, 2.536, 10.975], [3.486, 5.799, 9.029], [6.509, 8.011, 10.802], [7.546, 1.325, 12.117], [8.104, 3.951, 8.88], [0.556, 2.949, 8.871], [3.469, 4.04, 6.629], [1.148, 6.781, 11.547], [7.447, 10.14, 6.656], [9.545, 8.372, 15.35], [2.947, 0.965, 13.793], [1.969, 9.22, 10.958], [3.678, 3.214, 15.429], [1.673, 4.224, 12.401], [3.98, 4.497, 8.134], [5.157, 0.792, 7.487], [2.642, 5.237, 10.298], [8.302, 0.079, 11.274], [2.736, 0.123, 10.88], [7.414, 4.981, 6.593], [9.134, 9.869, 10.113], [9.949, 8.603, 10.76], [7.429, 7.035, 18.612], [10.344, 2.842, 16.59], [7.59, 1.812, 18.623], [5.593, 6.69, 15.384], [8.957, 0.337, 18.529], [7.677, 7.088, 13.514], [5.963, 0.661, 17.961], [3.944, 8.022, 16.922], [7.688, 4.21, 14.712], [9.258, 2.961, 19.26], [2.295, 9.55, 22.892], [5.669, 8.12, 19.091], [2.292, 2.866, 21.366], [3.632, 6.347, 15.375], [5.792, 8.115, 21.372], [9.497, 9.965, 16.842], [4.043, 6.712, 20.886], [2.252, 2.588, 19.153], [9.294, 9.546, 22.896], [7.542, 9.234, 21.079], [2.292, 1.49, 22.838], [9.248, 7.662, 19.287], [3.522, 10.37, 17.888], [4.045, 0.201, 22.463], [2.232, 9.471, 16.538], [8.854, 2.585, 15.252], [2.293, 6.74, 22.841], [0.543, 9.233, 21.076], [0.546, 6.712, 20.885], [0.617, 8.592, 17.578], [0.543, 3.983, 21.073], [5.793, 2.867, 21.366], [7.544, 0.199, 22.464], [2.291, 4.298, 22.892], [7.541, 6.714, 20.885], [7.517, 8.681, 17.393], [4.042, 1.462, 20.882], [7.543, 5.45, 22.465], [0.545, 1.462, 20.88], [9.293, 2.866, 21.366], [0.473, 5.243, 18.098], [5.794, 4.295, 22.895], [7.948, 6.262, 16.814], [4.043, 5.45, 22.467], [7.544, 1.462, 20.881], [5.533, 9.379, 17.288], [0.544, 5.449, 22.464], [9.294, 6.737, 22.839], [0.469, 3.33, 18.307], [4.043, 3.984, 21.078], [1.81, 7.717, 15.302], [9.293, 8.116, 21.37], [2.406, 7.675, 19.298], [4.046, 9.236, 21.075], [9.293, 1.486, 22.834], [3.221, 5.642, 17.187], [2.294, 8.116, 21.369], [4.115, 1.714, 18.624], [0.544, 0.201, 22.462], [5.87, 5.65, 18.327], [4.107, 6.691, 18.595], [7.481, 2.914, 16.941], [5.792, 9.544, 22.9], [5.762, 2.73, 19.293], [9.294, 4.296, 22.893], [0.79, 0.312, 16.599], [7.401, 7.684, 15.367], [4.703, 4.439, 15.276], [0.575, 7.028, 18.77], [5.794, 1.484, 22.833], [7.544, 3.984, 21.076], [5.79, 6.735, 22.841], [8.864, 5.289, 13.393], [8.467, 6.858, 10.292], [6.126, 9.298, 15.385], [8.453, 0.668, 15.745], [3.353, 6.148, 13.025], [0.773, 0.101, 19.171], [4.962, 1.993, 11.164], [5.642, 6.404, 12.408], [2.259, 3.932, 14.989], [2.929, 10.256, 14.823], [6.206, 0.967, 14.736], [6.875, 9.137, 12.581], [6.509, 4.712, 16.409], [3.797, 2.576, 16.88]]}, "structure_after_r2SCAN": {"cell_angstrom": [10.5, 10.5, 28.0], "elements": "Si Si O O O Si O Si Si O O Si O O Si O O O O O O Si O O Si Si Si Si O O O Si O O O O Si O Si O O O O O Si O O O Si O O Si O Si O O Si O O O Si O Si O O O O O Si O Si O Hf O Hf O O O O O O O O O Hf Hf Hf Hf O O O O O O O Hf Hf Hf O O O O O Hf Hf O O O O Hf O Hf O O O Hf O Hf Hf O Hf O O Hf O O O O Hf Hf Hf O Hf O O O O O Hf O Hf O O O In Na O O O Na Na Na O O Na Na In O", "tags": "11010011101110000100101101000010011000100000001101111100010111110011101111111111112121212122211211222122222122221212212212121221212111212111122211111111111111", "positions_angstrom": [[1.033, 3.398, 13.602], [5.779, 7.58, 9.47], [6.332, 1.3, 5.1], [3.83, 2.092, 14.13], [5.314, 8.679, 8.307], [4.929, 1.329, 5.954], [5.931, 0.786, 12.386], [8.327, 3.553, 10.471], [0.737, 8.333, 11.556], [9.841, 3.925, 6.827], [10.026, 0.513, 9.453], [0.152, 7.754, 14.35], [9.674, 2.683, 10.869], [1.359, 10.039, 5.347], [8.41, 9.022, 7.294], [3.289, 8.158, 5.527], [5.456, 6.79, 6.323], [1.352, 1.792, 13.455], [3.045, 9.826, 7.54], [9.927, 9.384, 6.865], [4.541, 6.612, 9.893], [8.284, 3.799, 7.289], [3.256, 0.386, 12.261], [0.512, 8.772, 13.081], [10.483, 0.13, 5.992], [2.1, 5.62, 11.792], [7.74, 1.018, 5.874], [6.879, 6.454, 7.018], [4.402, 2.863, 6.034], [0.426, 1.409, 6.862], [1.695, 1.34, 10.514], [3.821, 6.833, 6.306], [3.861, 0.31, 5.263], [8.299, 4.913, 11.302], [9.988, 3.619, 13.846], [8.003, 7.577, 6.689], [0.567, 2.962, 7.253], [3.082, 6.84, 7.784], [0.251, 1.862, 9.993], [7.867, 2.301, 6.861], [8.279, 9.181, 8.886], [9.19, 0.723, 5.121], [6.716, 6.516, 8.637], [3.444, 5.372, 5.68], [4.472, 10.071, 8.313], [1.948, 3.514, 6.679], [8.188, 1.84, 13.227], [3.974, 0.081, 9.796], [2.856, 9.693, 5.909], [-0.113, 6.279, 13.85], [7.109, 2.531, 10.847], [3.468, 5.794, 9.014], [6.449, 8.038, 10.789], [7.354, 1.327, 11.993], [8.104, 3.951, 8.88], [0.556, 2.949, 8.871], [3.469, 4.04, 6.629], [0.991, 6.759, 11.39], [7.447, 10.14, 6.656], [9.338, 8.392, 15.126], [2.729, 0.95, 13.691], [1.919, 9.156, 10.797], [3.443, 3.236, 15.25], [1.484, 4.19, 12.25], [3.98, 4.497, 8.134], [5.157, 0.792, 7.487], [2.567, 5.235, 10.228], [8.133, 0.071, 11.219], [2.672, 0.074, 10.805], [7.414, 4.981, 6.593], [9.054, 9.908, 10.109], [9.867, 8.651, 10.738], [7.159, 7.026, 18.403], [10.11, 2.813, 16.395], [7.306, 1.781, 18.399], [5.37, 6.704, 15.148], [8.671, 0.295, 18.354], [7.513, 7.097, 13.338], [5.683, 0.66, 17.694], [3.716, 8.003, 16.703], [7.44, 4.215, 14.531], [8.947, 2.958, 19.024], [1.996, 9.531, 22.651], [5.396, 8.113, 18.868], [1.994, 2.847, 21.125], [3.394, 6.374, 15.192], [5.493, 8.096, 21.131], [9.238, 9.952, 16.664], [3.744, 6.692, 20.645], [1.979, 2.582, 18.931], [8.995, 9.527, 22.656], [7.243, 9.214, 20.838], [1.993, 1.471, 22.598], [8.969, 7.643, 19.056], [3.266, 10.327, 17.75], [3.746, 0.182, 22.223], [1.972, 9.454, 16.427], [8.603, 2.589, 15.095], [1.994, 6.721, 22.6], [0.244, 9.214, 20.835], [0.247, 6.693, 20.644], [0.314, 8.556, 17.364], [0.244, 3.964, 20.832], [5.494, 2.848, 21.125], [7.245, 0.18, 22.224], [1.992, 4.279, 22.652], [7.242, 6.694, 20.645], [7.258, 8.665, 17.176], [3.743, 1.443, 20.641], [7.244, 5.431, 22.224], [0.246, 1.442, 20.64], [8.994, 2.847, 21.125], [0.22, 5.203, 17.878], [5.495, 4.276, 22.654], [7.716, 6.25, 16.615], [3.744, 5.431, 22.226], [7.245, 1.443, 20.641], [5.288, 9.367, 17.057], [0.245, 5.43, 22.223], [8.995, 6.718, 22.598], [0.187, 3.3, 18.116], [3.744, 3.965, 20.837], [1.6, 7.718, 15.169], [8.994, 8.097, 21.129], [2.109, 7.665, 19.048], [3.747, 9.217, 20.834], [8.994, 1.467, 22.594], [2.961, 5.631, 16.981], [1.995, 8.097, 21.128], [3.838, 1.689, 18.416], [0.245, 0.182, 22.221], [5.594, 5.656, 18.093], [3.83, 6.684, 18.387], [7.192, 2.897, 16.719], [5.494, 9.525, 22.659], [5.483, 2.707, 19.06], [8.995, 4.277, 22.652], [0.544, 0.309, 16.498], [7.174, 7.672, 15.174], [4.462, 4.456, 15.076], [0.283, 6.987, 18.542], [5.495, 1.465, 22.592], [7.245, 3.965, 20.835], [5.491, 6.716, 22.6], [8.685, 5.307, 13.31], [8.407, 6.904, 10.394], [5.91, 9.3, 15.152], [8.202, 0.673, 15.587], [3.138, 6.144, 12.93], [0.488, 0.087, 18.957], [4.749, 2.145, 11.158], [5.464, 6.414, 12.377], [2.011, 3.914, 14.826], [2.722, 10.288, 14.767], [5.969, 1.003, 14.614], [6.573, 9.195, 12.562], [6.252, 4.712, 16.213], [3.556, 2.569, 16.681]]}, "run_times": ["melt and quench of 2 cells with the learned potential PET-MAD, 64 runs (158 atoms): 2,750 to 7,012 s each on 4 vCPUs (AMD EPYC, Intel Xeon).", "r²SCAN relaxation, 126 runs (158 atoms): 117 to 786 s each on 16 vCPUs (AMD EPYC, Intel Xeon).", "HSE06 single point, 4 runs (158 atoms): 365 to 646 s each on 16 vCPUs (AMD EPYC)."]}